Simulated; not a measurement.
{"title": "CH₃F breaking its C–F bond, on bare Ru(0001)", "sort": "an etchant's dissociation", "process": "chemical etching, by neutral molecules or atoms in a vacuum, with no ions, light or solvent", "equation": "the surface + CH₃F(g) → CH₃ (on 3 Ru) + F (on 3 Ru)", "notation": "A star marks an atom that is bound to the rest of the solid, a dot a dangling bond, and (g) one molecule or atom in the gas.", "surface": "bare Ru(0001).", "molecules": ["CH₃F, fluoromethane"], "series": [{"series": "A molecule breaks one of its bonds on a bare surface (the surface: bare Ru(0001))", "what_changes": "the etchant", "here": "CH₃F"}, {"series": "A molecule breaks one of its bonds on a bare surface (the etchant: CH₃F)", "what_changes": "the surface and its site", "here": "bare Ru(0001)"}], "method": {"slab": "The slab was cut from the bulk crystal, with 4 atomic layers. The lowest 2 are held at the bulk's places. For this record DFT relaxed all but the 32 held atoms of the slab's 64 (Ru₆₄), in a periodic cell of 10.79 by 10.79 Å at 120° (1.01 nm²) that is 22.5 Å high.", "dft": "Plane-wave PAW DFT, with a cutoff of 570 eV (around which the plane waves fade out), a 3×3 mesh of k-points shifted from Γ by 0.5 and 0.5 of a step, Gaussian smearing of 0.2 eV and a dipole correction. Each gas is one molecule in a box, at the same cutoff. Structures were converged on r²SCAN+rVV10's own forces, to 0.03 eV/Å unless a doubt says otherwise, by our optimiser, in which a learned potential only chooses the next point. Each energy is then a single point with a search for lower electronic states, magnetic ones included. The values in rev-vdW-DF2 and RPBE are such single points on r²SCAN+rVV10's structures, and not those methods' own minima or saddles. RPBE has no dispersion term, so can put a state that dispersion binds, as it does a large adsorbed molecule, far too high.", "search": "Paths were searched with the potential PET-MAD (PET-MAD-S 1.6, learned from r²SCAN without spin), with D3(BJ) added. From 2 choices of reacting atoms it relaxed 300 poses with the bonds half made, tried to climb from 33 of them to saddles, and drove the bonds from 78 other starts, and found 5 paths, repeats included. The choices were of these sorts: with only F drawn to Ru; with F drawn to Ru and C to Ru. 3 of the lowest paths were then tried in DFT. A path, or another reaction altogether, may exist. Beside those counts, a second search from 34 new starts, with another learned potential, offered DFT no further path. The lowest product was sought from poses of the whole gas, and then by 406 relaxations in another learned potential, with the fragments set down at random sites or as in like cases' products. DFT relaxed 2 of the forms that those searches gave. The times that are listed leave out those searches' runs on the potentials.", "zero_point_terms": "They are harmonic, from the vibrations of 6 atoms at and around the reacting bonds, with all the others held.", "warnings": "The optimiser's points go through the program's interface for dynamics, which can warn of a trajectory's energy whenever the search jumps to an unrelated structure. A real change of electronic state at a given structure shows against its single point, and is then listed as a doubt."}, "known_errors": ["This sort of step hasn't been checked against measurements. Where 17 saddles from the same search were set against experiments, mostly for small molecules on silicon and metals, r²SCAN+rVV10's energy from the gas was off by 0.38 eV on average (70% of their mean size), and too low in 16. In a related check of 14 measured bonds of H, O, Cl and I atoms to metals, r²SCAN+rVV10 overbound by a mean 12% (28% in the four with a halogen), where RPBE erred by 5%.", "In a random 44 steps with a whole barrier, a harder search from another seed moved that by a mean 0.04 eV (3%), and lowered no highest saddle by over 0.05 eV, but in two it found only a barrier 0.3 or 0.5 eV (5 or 48%) higher. Of eight with a partial or stray path, it lowered one by 1.05 eV (75% of those barriers' mean). Of 11 with no barrier, it gave a saddle in one. ", "Energies are electronic ones, extrapolated to no smearing, with no zero-point, thermal or entropy terms and no spin–orbit coupling. They hold for this slab and coverage, and the slab's size wasn't varied for this case."], "reacting_bonds": {"mechanism_searched": "One C–F bond parts. The halves were drawn towards open atoms of the surface, but are free to end anywhere, or to part further.", "where_the_product's_search_began": "with only F drawn to Ru", "bonds_to_break": ["F69–C65"], "pairs_that_the_search_drew_together": ["Ru49–F69"]}, "outcome": "No path for this step was found, so the barrier is unknown. The search ended thus: “The search hadn't ended after 540 DFT calculations.” The product is the lowest that a separate search with the potential found, relaxed by DFT.", "values": [{"quantity": "barrier", "definition": "No path was found.", "eV": null}, {"quantity": "adsorption energy", "definition": "The energy of the adsorbed complex less that of the reactants apart. It's negative where the gas binds, before it reacts. Only places near the reacting sites were searched.", "eV": {"r²SCAN+rVV10": -0.42, "rev-vdW-DF2": -0.26, "RPBE": 0.2}, "agreement": "The slab's 2 methods with dispersion agree on the sign, and span 0.16 eV, or 38% of r²SCAN+rVV10's value. RPBE, without dispersion, has the opposite sign to r²SCAN+rVV10.", "zero_point_term_to_add_eV": {"r²SCAN+rVV10": 0.03}}, {"quantity": "reaction energy", "definition": "The energy of the surface after the step less that of the reactants apart. It's negative where the step releases energy.", "eV": {"r²SCAN+rVV10": -1.8, "rev-vdW-DF2": -1.46, "RPBE": -0.6}, "agreement": "The slab's 2 methods with dispersion agree on the sign, and span 0.34 eV, or 19% of r²SCAN+rVV10's value. RPBE, without dispersion, has the same sign as r²SCAN+rVV10.", "zero_point_term_to_add_eV": {"r²SCAN+rVV10": -0.13}}], "states": {"about": "All of these are r²SCAN+rVV10's, unless a key names another method. An atom's number is its place in the cell, and a bonded neighbour is any atom within about 1.3 times the sum of the covalent radii, which at a saddle can be a mere contact. Energies count from the surface before the step, with any arriving gas far away. Stiff vibrations are the harmonic ones above 1300 cm⁻¹, of the atoms around the reacting bonds alone. Where a molecule has no bound empty level, its LUMO is a state of its box. A d band's centre is taken from 10 eV below the Fermi level to 5 eV above. The dipole is the whole cell's, and is positive where its positive end is on top.", "in_order": [{"state": "the surface before the step", "is": "a minimum", "bonded_neighbours_Å": {"Ru49": "9 Ru at 2.57 to 2.70"}, "bader_charges_e": {"Ru49": -0.06}, "work_function_eV": 5.15, "d_band_centres_from_the_fermi_level_eV": {"Ru49": -1.65}, "dipole_e_Å": 0.02}, {"state": "the arriving gas", "is": "a molecule of CH₃F", "lengths_Å": {"F69–C65": 1.39}, "stiff_vibrations_per_cm": [1481, 1491, 1491, 3025, 3110, 3112], "bonded_neighbours_Å": {"C65": "H67 1.09, H68 1.09, H66 1.09, F69 1.39", "F69": "C65 1.39"}, "bader_charges_e": {"C65": 0.62, "F69": -0.67}, "homo_lumo_gap_eV": {"r²SCAN+rVV10": 8.36}}, {"state": "the adsorbed complex", "is": "a minimum off the path, the lowest that was found with the gas whole, which may lie at another site", "energy_eV": -0.42, "lengths_Å": {"F69–C65": 1.42, "F69–Ru50": 2.39, "C65–Ru50": 3.38}, "stiff_vibrations_per_cm": [1457, 1466, 1471, 3024, 3118, 3144], "bonded_neighbours_Å": {"Ru50": "F69 2.39, 9 Ru at 2.59 to 2.72", "C65": "H67 1.09, H66 1.09, H68 1.09, F69 1.42", "F69": "C65 1.42, Ru50 2.39"}, "bader_charges_e": {"Ru50": 0.08, "C65": 0.53, "F69": -0.68, "sum over the atoms from the gas": -0.03}, "work_function_eV": 4.45, "dipole_e_Å": 0.41, "other_bonds_since_the_reactants": "Ru50–F69 formed"}, {"state": "the surface after the step", "is": "a minimum", "energy_eV": -1.8, "lengths_Å": {"F69–C65": 4.07, "Ru49–F69": 2.23}, "stiff_vibrations_per_cm": [1303, 1325, 2744, 2792, 2855], "bonded_neighbours_Å": {"Ru49": "F69 2.23, 9 Ru at 2.56 to 2.75", "C65": "H68 1.11, H67 1.12, H66 1.12, Ru54 2.27, Ru50 2.28, Ru55 2.28", "F69": "Ru49 2.23, Ru53 2.26, Ru52 2.27"}, "bader_charges_e": {"Ru49": 0.14, "C65": -0.44, "F69": -0.68, "sum over the atoms from the gas": -0.98}, "work_function_eV": 4.89, "dipole_e_Å": 0.16, "other_bonds_since_the_reactants": "Ru50–C65, Ru52–F69, Ru53–F69, Ru54–C65 and Ru55–C65 formed"}]}, "structures": {"about": "Positions in Å of the reacting groups and the atoms that hold them, with the vacuum along +z. The minima and saddles are r²SCAN+rVV10's. The slab is periodic in its plane, so two bonded atoms may be printed a cell apart.", "the surface before the step": "Ru49 1.35 0.78 12.30; Ru50 0.00 3.12 12.30; Ru52 2.69 -1.55 12.30; Ru53 4.04 0.78 12.30; Ru54 2.69 3.12 12.30; Ru55 1.35 5.45 12.30", "the surface after the step": "Ru49 1.36 0.74 12.29; Ru50 -0.01 3.13 12.34; Ru52 2.70 -1.54 12.31; Ru53 4.03 0.77 12.30; Ru54 2.69 3.14 12.33; Ru55 1.34 5.45 12.35; C65 1.35 3.88 14.01; H66 2.24 3.34 14.42; H67 0.46 3.34 14.42; H68 1.36 4.88 14.48; F69 2.68 0.03 13.95"}, "run_times": ["search for the step's paths with the learned potential PET-MAD and D3(BJ), 2 runs (69 atoms): 4,181 to 12,376 s each on 16 vCPUs (AMD EPYC).", "starts for a second search with the learned potential PET-MAD and D3(BJ), 2 runs (69 atoms): 218 to 239 s each on 8 vCPUs (AMD EPYC).", "searches for saddles and their ends with a learned potential, and not DFT, 2 runs (69 atoms): 277 to 388 s each on one shared H100.", "r²SCAN+rVV10 relaxation, with the learned potential PET-MAD choosing the steps, 6 runs (64 to 69 atoms): 107 to 513 s each on 16 vCPUs (AMD EPYC, Intel Xeon, Intel Xeon 6975P-C).", "r²SCAN+rVV10 single point, with a search for lower electronic states, 6 runs (64 to 69 atoms): 865 to 1,435 s each on 16 vCPUs (AMD EPYC, Intel Xeon, Intel Xeon 6975P-C).", "r²SCAN+rVV10 relaxation of a molecule in the DFT code, with the learned potential PET-MAD choosing the steps (5 atoms): 12 s on 8 vCPUs (AMD EPYC).", "r²SCAN+rVV10 single point of a molecule in the DFT code, with a search for lower electronic states (5 atoms): 22 s on 8 vCPUs (AMD EPYC).", "r²SCAN+rVV10 search for saddles and their ends in the DFT code, with the learned potential PET-MAD choosing the steps, 2 runs (69 atoms): 40,004 to 41,990 s each on 16 vCPUs (Intel Xeon, Intel Xeon 6975P-C).", "search for the lowest product with the learned potential PET-MAD and D3(BJ) (69 atoms): 302 s on 16 vCPUs (AMD EPYC).", "rev-vdW-DF2 single point of a molecule in the DFT code, with a search for lower electronic states (5 atoms): 15 s on 8 vCPUs (AMD EPYC).", "RPBE single point of a molecule in the DFT code, with a search for lower electronic states (5 atoms): 9 s on 8 vCPUs (AMD EPYC).", "rev-vdW-DF2 single point, with a search for lower electronic states, 4 runs (64 to 69 atoms): 334 to 452 s each on 16 vCPUs (AMD EPYC, Intel Xeon, Intel Xeon 6975P-C).", "RPBE single point, with a search for lower electronic states, 4 runs (64 to 69 atoms): 248 to 455 s each on 16 vCPUs (AMD EPYC, Intel Xeon 6975P-C).", "r²SCAN+rVV10 force constants by finite differences in the DFT code, 4 runs (64 to 69 atoms): 255 to 2,113 s each on 16 vCPUs (AMD EPYC 9R45, Intel Xeon, Intel Xeon 6975P-C).", "r²SCAN+rVV10 force constants by finite differences in the DFT code (5 atoms): 70 s on 8 vCPUs (AMD EPYC)."]}